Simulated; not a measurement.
{"formula": "TiRuRhAl", "space_group": "F-43m", "property": "piezoelectric response", "method": {"name": "r²SCAN, from the Berry phases and stresses of strained cells, the Born charges and the vibrations at Γ, at 0 K", "program": "dft", "known_error": "In our tests of r²SCAN on three crystals like wurtzite, d₃₃ was 2 to 20% from the measured one, and a soft crystal's coefficients, or those whose electrons' and atoms' parts largely cancel, can be much further off."}, "notes": ["The remaining notes are on the crystal's structure and ground state.", "In an intermetallic compound, boride, carbide or silicide of a transition metal, the gap in r²SCAN can be too wide as well as too narrow."], "caution": "Some of these results are doubtful; see the notes after them.", "values": {"largest_longitudinal_e_C_per_m2": null, "largest_longitudinal_d_pC_per_N": null, "largest_shear_d_pC_per_N": null, "size_of_hydrostatic_d_pC_per_N": null, "largest_longitudinal_g_mV_m_per_N": null, "largest_thickness_coupling_k2_percent": null, "largest_shear_thickness_coupling_k2_percent": null, "largest_clamped_film_e31f_C_per_m2": null, "largest_harvesting_figure_GPa": null, "e_C_per_m2": null, "d_pC_per_N": null}, "structure": {"cell": {"a": 6.048}, "sites": [["Ti", "4a", 0, 0, 0], ["Ru", "4c", 0.25, 0.25, 0.25], ["Rh", "4d", 0.75, 0.75, 0.75], ["Al", "4b", 0.5, 0.5, 0.5]], "relaxed_in": "r²SCAN", "starting_structure": "a calculated one from the Alexandria database"}, "ground_state": {"method": "r²SCAN", "program": "dft", "energy_above_hull_meV_per_atom": 0, "magnetic_order": "none"}, "notes_on_the_results": {"notes": ["No reliable coefficients were found. A strained cell's Berry phase couldn't be found, as happens where a gap nearly closes.", "Its numbers would have been too unsure to count in any case. In r²SCAN the gap is only 0.08 eV, under our limit of 0.1 eV, below which the response to a field may not be converged."]}, "run_times": {"this_property": ["r²SCAN DFPT Γ-point phonons, permittivity and Born charges with their ground state (4 atoms, 9×9×9 k-mesh, 33×33×33 k-mesh for the density and further k-points of its own for the field's response): 2.1 min on 4 vCPUs (AMD EPYC).", "r²SCAN single point with Berry-phase polarisation (4 atoms, 11×11×11 k-mesh): 16 s on 4 vCPUs (AMD EPYC).", "r²SCAN single point with Berry-phase polarisation, stopped by an error, 2 runs (4 atoms, 11×11×11 k-mesh): 9 s each on 16 vCPUs (AMD EPYC).", "Together these used 14 vCPU-minutes."]}}